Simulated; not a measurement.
{"formula": "Sr3Au2Al4", "space_group": "C2/m", "property": "Bader charges", "method": {"name": "r²SCAN, with Bader's analysis of the density", "program": "our DFT code", "known_error": "In our tests on over 100 crystals, our DFT code's and VASP's mean charges of an element differed by 0.01 e in the median, and by about 0.3 e at most, in perchlorates, where our DFT code's match a calculation with all the electrons."}, "notes": ["Sites are numbered by element in the order of the structure's list, and are given only where an element's atoms differ by 0.05 e or more.", "A Bader charge is not an oxidation state: in a salt it's usually smaller, and in an alloy it also counts how the atoms share the space.", "Our own script averages the atoms' charges, and gives any maximum of the density on a bond between two like atoms of a non-metal or metalloid to those atoms.", "Electrons between the atoms, as in an electride, count as an atom's unless the density has a maximum there.", "The values leave out spin–orbit coupling."], "structure": {"cell": {"a": 11.911, "b": 4.495, "c": 9.087, "beta": 103.32}, "sites": [["Sr", "2a", 0, 0, 0], ["Sr", "4i", 0.3269, 0, 0.3413], ["Au", "4i", 0.3923, 0, 0.7251], ["Al", "4i", 0.0445, 0, 0.3765], ["Al", "4i", 0.2724, 0, 0.9348]], "relaxed_in": "r²SCAN", "starting_structure": "a calculated one from the Alexandria database"}, "values": {"mean_charges_e": {"Sr": 1.38, "Au": -2.22, "Al": 0.08}, "charges_of_unlike_sites_e": {"Al1": 0.32, "Al2": -0.17}, "mean_basin_volumes_Å3": {"Sr": 20.1, "Au": 39.8, "Al": 24.2}}, "ground_state": {"method": "r²SCAN", "program": "our DFT code", "energy_above_hull_meV_per_atom": 55, "magnetic_order": "none"}, "run_times": {"this_property": ["Our DFT code, r²SCAN single point with Bader charges (9 atoms, 400 k-points): 11 s on 16 vCPUs (AMD EPYC)."]}}